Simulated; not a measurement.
{"title": "A matched pair for the selective deposition of Ru: Ru(EtCp)₂, with no inhibitor, on Ru(0001) and on La₂O₃", "precursor": "Ru(EtCp)₂ [bis(ethylcyclopentadienyl)ruthenium]", "co-reactant": "H₂ [hydrogen]", "series": ["Selective deposition: each precursor, with no inhibitor, on two surfaces. The first is bare Ru(0001), and the second is hydroxylated hexagonal La₂O₃(0001), with 10.0 OH per nm²", "Selective deposition: Ru(EtCp)₂ [bis(ethylcyclopentadienyl)ruthenium], with no inhibitor, on two surfaces. The first is bare Ru(0001), and the second is each member in turn"], "method": "Plane-wave PAW DFT, on periodic slabs. Learned potentials quenched any glass and proposed the poses and paths, and r²SCAN+rVV10 refined the lowest, so it gives the structures, bond lengths and charges. The other functionals' energies are single points on those structures, with hybrids only where the slab has a gap. A lower pose or path may exist, and only a few sorts of first reaction were searched.", "known_errors": "Such calculations failed our test of whether they predict a measured selectivity. A kinetic rule, which we fixed beforehand, turned their energies into a call of growth on one surface, on the other, or with no selectivity. It was right for 22 of 50 published cases (44%), where always saying “no selectivity” is right for 25. Of the 25 selective cases it got 6 and had 3 backwards, and it called 9 of the other 25 selective. Where all the functionals agreed it was right for 19 of 38. On 24 further cases it got 11, as does that same guess. This tests the slabs, the energies and that rule together, and says nothing of any one energy's accuracy. The simpler comparisons of rates that are given here weren't tested themselves, and neither they nor the methods' agreement should be read as a forecast of whether or where a film grows. Each surface is one small, ideal patch, which is taken to stay as it is. A rate is that of the most reactive site that was found, however scarce, so a face with few such sites can seem as reactive as one with many. Steps, grain boundaries, dirt, later reactions, the precursor's decomposition in the gas and the growth of nuclei are left out, so a ratio of first steps' rates isn't a film's selectivity. This method's transition states missed our check against measurements: r²SCAN+rVV10 put 18 of 19, mostly of small molecules on silicon and metals, lower against the gas than experiments do, and was off by 0.38 eV on average (76% of their mean size, or 3.7 decades in a rate at 250 °C), and rev-vdW-DF2 by 0.30 eV (59%). A second check judged r²SCAN+rVV10's mean errors by pass marks that we fixed beforehand. Its measurements are mostly of small molecules, and its desorptions mostly of weakly bound ones, near 200 K. The 55 free-energy barriers to desorption from metals were 22% off, mostly too high, which passes, but is no better than guessing one value for all (rev-vdW-DF2 was 30% off, mostly too low, and misses). Without Au and Ag r²SCAN+rVV10's error is 32%, which would miss. The 31 on bare oxides and graphite were 18% off, which passes (rev-vdW-DF2 was 29% off, and misses). The 20 prefactors of desorption were 1.5 decades off, mostly too high, which only just passes, but is no better than guessing one value for all. The 16 free-energy barriers to a first reaction on metals were 26% off, mostly too low, which misses (rev-vdW-DF2 was 26% off, mostly too low, and misses). The 14 free-energy barriers to a layer's decomposition on metals were 51% off, mostly too high, which misses, and is no better than guessing one value for all (rev-vdW-DF2 was 50% off, and misses). The worst was four times too high, in a perfect layer that left its fragments no free site, and 3 more layers gave no value. The 10 chances that a precursor reacts at a collision were 4.2 decades off, too high in 8, which misses, and is no better than guessing one value for all (rev-vdW-DF2 was 4.0 decades off, too high in 8, and misses). About half of those references are our estimates from the dose that saturates a face, whereas the calculation is for its best site. The 12 chances that H₂ or CH₄ reacts at a collision with a metal were 1.6 decades off, too high in 12, which passes (rev-vdW-DF2 was 1.0 decades off, too high in 10, and passes). The 43 full layers' densities were 27% off, which misses. On metals the outcome was right for 42 of 43 molecules that react on heating, and 18 of 27 that leave whole, which misses. Another 5 of its slowest cases hadn't ended. No rate was checked for a precursor of Mo, Ru or Hf, on a native oxide, or for any precursor on a layer. The La₂O₃ slab isn't in its lowest form. The values here count from the slab as it was prepared, unless they say otherwise. We didn't test whether a state has taken a lower form.", "definitions": "Energies are electronic ones, in eV, with no zero-point term. A binding energy, a top and a reaction energy count from the surface and the molecule apart, and are negative where they lie lower. A reaction's top is its highest saddle, or what stands in for one, and its products may lie higher still. Its barrier is that top above the whole molecule's bound state, as it's given. No barrier was searched between that state and the gas or a path's start, so the desorption barrier is taken as the binding's size. A reaction's values are those of the site where its path was followed, and its product may lie lower at another. A table of the fastest reaction's rates takes each method's own fastest at each temperature. A star marks what is bound to the surface, and ·H a molecule or ligand that has taken up a hydrogen.", "rates": {"about": "Rates are by transition-state theory, from each named method's energies on r²SCAN+rVV10's structures, with a value for each temperature. The spread is the range of the methods' logarithms. rev-vdW-DF2 and optB88-vdW are close kin, so their agreement shows little. Gases are ideal, with their translation, rigid rotation, symmetry number and spin. Calculated vibrations are r²SCAN+rVV10's harmonic ones, of the whole molecule and of the surface's light atoms that it engages. A small imaginary one counts as real, and any under 50 cm⁻¹ is raised to that. Estimated vibrations come from a rule of ours, which turns a gas's rigid motions into soft vibrations and is fitted to calculated ones, so their prefactors are only typical ones. On 919 calculated states, most of them outside that fit, it misses the free energy's thermal part by 12% on average (about 13-fold in a rate at 280 °C), and by far more with bulky ligands, so it's shifted to match a like calculated state where there is one. Every site is taken to cover 0.2 nm², to match the calculated one, to ignore its neighbours and to trap each molecule that strikes it while it's empty. Desorption follows from that by detailed balance. “At once” marks a constant over kT/h, about 10¹³ s⁻¹, where this theory fails and no spread is given. A reaction's rate is how fast an unreacted site is converted for good, if that were its only reaction. A product can fall back until its by-product leaves, or until a further step uses it up, which is assumed to take a second. Only the time that a site spends unreacted is counted, so a rate can exceed that step's. An H atom that splits off an arriving molecule on a metal is assumed not to return. The rate includes the wait for a molecule, so it can't exceed the collisions, and methods that all reach that limit may still differ on the barrier. Tunnelling, other conformers and a weakly bound molecule's free gliding are left out, so the spread isn't the whole error. These are single steps on an ideal face, and not rates of growth.", "celsius": [150, 250, 350], "pressures_Pa": {"precursor": 10, "co-reactant": 100}}, "surfaces": {"Ru(0001)": {"is": "bare Ru(0001)", "work_function_eV": {"r²SCAN+rVV10": 5.15}}, "La₂O₃": {"is": "hydroxylated hexagonal La₂O₃(0001), with 10.0 OH per nm²", "note": "The ending has many forms. This is the lowest that a search found in this cell, and an adsorbate may bring about a lower one.", "slab's_band_edges_from_the_vacuum_eV": {"r²SCAN+rVV10": {"highest_filled": -4.61, "lowest_empty": -0.85}, "HSE06-D3(BJ)": {"highest_filled": -5.22, "lowest_empty": -0.83}}}}, "precursor_on_the_clean_surfaces": {"Ru(0001)": {"cell": "1.01 nm², 64 atoms before the gas, 3×3 k-points and 510 eV", "doubts": ["Some of these results are doubtful; see the notes after them."], "whole_molecule": {"held_by": "3 bonds between its Ru and the face's Ru and 5 bonds between its C and the face's Ru", "shortest_distances_Å": {"its Ru to the face's Ru": 2.56, "its C to the face's Ru": 2.14}, "its_most_stretched_bond": "Ru–C, by 114%", "bader_charge_of_the_bound_molecule_e": -0.38, "binding_energy_eV": {"r²SCAN+rVV10": -3.15, "rev-vdW-DF2": -2.7, "optB88-vdW": -2.62, "spread": "0.53 eV (17%)"}, "vibrations": "calculated", "desorption": {"log10_prefactor_per_second_at_250_C": 18.1, "log10_rate_constant_per_second": {"r²SCAN+rVV10": [-20.3, -13.0, -8.0], "rev-vdW-DF2": [-15.0, -8.6, -4.3], "optB88-vdW": [-14.0, -7.9, -3.7], "spread": [6.3, 5.1, 4.3]}}}, "fastest_reaction_by_r²SCAN+rVV10_at_250_C": {"equation": "Ru(EtCp)₂ → C₁₄H₁₇Ru* + H*, by C–H scission", "doubts": ["Its top is the highest structure on the lowest way through all that DFT's search calculated, and may be no true saddle.", "Some of these results are doubtful; see the notes after them."], "sort": "scission of one of its C–H bonds", "lengths_at_its_top_Å": {"C–H, parting": 1.44}, "bader_charge_of_the_gas's_atoms_at_its_end_e": -0.59, "barrier_eV": {"r²SCAN+rVV10": 0.21, "rev-vdW-DF2": 0.18, "optB88-vdW": 0.22, "spread": "0.04 eV (19%)"}, "reaction_energy_eV": {"r²SCAN+rVV10": -3.94, "rev-vdW-DF2": -3.44, "optB88-vdW": -3.31, "spread": "0.63 eV (16%)"}, "vibrations": "calculated", "log10_prefactor_per_second_at_250_C": 13.0, "notes_on_the_results": {"doubts": ["An approximate top stands in for its transition state, so its rate is rough.", "On its path the molecule comes near its periodic image, so the values include that contact."]}}, "log10_rate_of_the_fastest_reaction_per_site_per_second": {"r²SCAN+rVV10": [4.2, 4.1, 4.1], "rev-vdW-DF2": [4.2, 4.1, 4.1], "optB88-vdW": [4.2, 4.1, 4.1], "spread": [0.0, 0.0, 0.0]}, "other_reactions": [{"equation": "Ru(EtCp)₂ → Ru(EtCp)* + EtCp*", "no_result": "DFT followed it, but its top, its product or its rate was unsound, so its values are left out. As calculated it wasn't clearly faster than those that are given, though it might be."}], "notes_on_the_results": {"doubts": ["The bound molecule comes within 2.3 Å of its periodic image, so its energy includes that contact.", "The bound molecule has a bond far longer than in the gas (Ru–C, by 114%), so it's only loosely called whole. Its binding, and the barriers that count from it, are those of a molecule that has already opened or partly come apart."]}}, "La₂O₃": {"cell": "1.20 nm², 108 atoms before the gas, 1×1 k-points and 540 eV", "whole_molecule": {"held_by": "no bond or hydrogen bond, going by distances", "shortest_distances_Å": {"its H to the face's La": 2.89}, "bader_charge_of_the_bound_molecule_e": -0.01, "binding_energy_eV": {"r²SCAN+rVV10": -1.0, "rev-vdW-DF2": -0.81, "optB88-vdW": -1.09, "HSE06-D3(BJ)": -1.25, "ωB97M-V": -1.03, "spread": "0.44 eV (44%)"}, "vibrations": "calculated", "desorption": {"log10_prefactor_per_second_at_250_C": 17.7, "log10_rate_constant_per_second": {"r²SCAN+rVV10": [7.1, 9.2, 10.5], "rev-vdW-DF2": [9.4, 11.0, 12.0], "optB88-vdW": [6.0, 8.2, 9.7], "HSE06-D3(BJ)": [4.2, 6.8, 8.5], "ωB97M-V": [6.7, 8.8, 10.2], "spread": [5.2, 4.2, 3.5]}}}, "fastest_reaction_by_r²SCAN+rVV10_at_250_C": {"equation": "O–H* + Ru(EtCp)₂ → O–Ru(EtCp)* + EtCpH", "sort": "exchange of its EtCp with the face's O–H", "lengths_at_its_top_Å": {"O–H, parting": 1.37, "H–C, forming": 1.28, "Ru–O, forming": 2.04}, "barrier_eV": {"r²SCAN+rVV10": 2.3, "rev-vdW-DF2": 2.26, "optB88-vdW": 2.18, "HSE06-D3(BJ)": 2.57, "ωB97M-V": 2.84, "spread": "0.66 eV (29%)"}, "reaction_energy_with_the_by_product_in_the_gas_eV": {"r²SCAN+rVV10": 1.72, "rev-vdW-DF2": 1.68, "optB88-vdW": 1.41, "HSE06-D3(BJ)": 1.68, "ωB97M-V": 1.93, "spread": "0.52 eV (30%)"}, "desorption_barrier_of_the_by_product_eV": {"r²SCAN+rVV10": 0.84, "rev-vdW-DF2": 0.64, "optB88-vdW": 0.79, "HSE06-D3(BJ)": 0.76, "ωB97M-V": 0.64, "spread": "0.20 eV (24%)"}, "vibrations": "calculated", "log10_prefactor_per_second_at_250_C": 12.3}, "log10_rate_of_the_fastest_reaction_per_site_per_second": {"r²SCAN+rVV10": [-16.6, -13.7, -11.7], "rev-vdW-DF2": [-18.3, -15.1, -12.9], "optB88-vdW": [-14.0, -11.6, -10.0], "HSE06-D3(BJ)": [-17.1, -13.9, -11.9], "ωB97M-V": [-22.6, -18.6, -15.8], "spread": [8.6, 7.0, 5.8]}, "other_reactions": [{"equation": "Ru(EtCp)₂ → Ru(EtCp)* + EtCp*", "doubts": ["Some of these results are doubtful; see the notes after them."], "r²SCAN+rVV10": {"reaction_energy_eV": 1.28}, "notes_on_the_results": {"doubts": ["At 250 °C its product mostly falls back.", "One of its bonds parts where no saddle was located, so its saddle is that of another stage.", "On its path the molecule comes near its periodic image, so the values include that contact.", "Its reaction energy is that of a lower form of the product, to which no way was calculated."]}}]}}, "co_reactant_on_the_clean_surface": {"Ru(0001)": {"cell": "1.01 nm², 64 atoms before the gas, 3×3 k-points and 510 eV", "doubts": ["Some of these results are doubtful; see the notes after them."], "whole_molecule": {"held_by": "2 bonds between its H and the face's Ru", "shortest_distances_Å": {"its H to the face's Ru": 1.7}, "its_most_stretched_bond": "H–H, by 28%", "bader_charge_of_the_bound_molecule_e": -0.07, "binding_energy_eV": {"r²SCAN+rVV10": -0.68, "rev-vdW-DF2": -0.51, "optB88-vdW": -0.43, "spread": "0.25 eV (37%)"}, "vibrations": "calculated", "desorption": {"log10_prefactor_per_second_at_250_C": 14.7, "log10_rate_constant_per_second": {"r²SCAN+rVV10": [7.1, 8.5, 9.5], "rev-vdW-DF2": [9.1, 10.2, 10.9], "optB88-vdW": [10.1, 11.0, 11.6], "spread": [3.0, 2.5, 2.1]}}}, "fastest_reaction_by_r²SCAN+rVV10_at_250_C": {"equation": "H₂ → H* + H*", "doubts": ["Some of these results are doubtful; see the notes after them."], "sort": "scission of its H–H bond", "lengths_at_its_top_Å": {"H–H, parting": 1.17}, "bader_charge_of_the_gas's_atoms_at_its_end_e": -0.56, "barrier_eV": {"r²SCAN+rVV10": 0.02, "rev-vdW-DF2": 0.03, "optB88-vdW": 0.04, "spread": "0.02 eV"}, "top_eV": {"r²SCAN+rVV10": -0.66, "rev-vdW-DF2": -0.48, "optB88-vdW": -0.38, "spread": "0.28 eV (42%)"}, "reaction_energy_eV": {"r²SCAN+rVV10": -1.38, "rev-vdW-DF2": -1.17, "optB88-vdW": -1.04, "spread": "0.34 eV (25%)"}, "vibrations": "calculated", "notes_on_the_results": {"doubts": ["By r²SCAN+rVV10 at 250 °C its H could return within a second, so its rate holds only if that H is carried off."]}}, "log10_rate_of_the_fastest_reaction_per_site_per_second": {"r²SCAN+rVV10": [6.3, 6.2, 6.2], "rev-vdW-DF2": [6.3, 6.2, 6.2], "optB88-vdW": [6.3, 6.2, 6.2], "spread": [0.0, 0.0, 0.0]}, "notes_on_the_results": {"doubts": ["The bound molecule has a bond far longer than in the gas (H–H, by 28%), so it's only loosely called whole."]}}}, "comparison": {"about": "These are calculated steps on ideal slabs, and no forecast of whether or where a film grows, even where the methods agree. A rule that we built on such steps called 22 of 50 published cases of selective deposition rightly (44%), where always saying “no selectivity” gets 25. What follows comes from the same states as the rates above. The precursor's uptake is how often an empty site gains it for at least a second. Where the bound molecule stays that long, every collision is assumed to count, less any that a calculated saddle before that state turns back. Otherwise it's the collisions times the chance of its likeliest reaction that leaves its central atom there. It has a range where a product can fall back or carry that atom off, or where the whole molecule, if it ignored its neighbours, would fill most sites but leaves within a second, as the further step that uses that state up takes a second or no time. Where r²SCAN+rVV10 has a by-product leave within that second, its calculated exit is the further step, and gives no range.", "log10_of_the_precursor's_uptake_on_Ru(0001)_over_that_on_La₂O₃": {"r²SCAN+rVV10": [20.8, 17.8, 15.8], "rev-vdW-DF2": [22.5, 19.3, 17.0], "optB88-vdW": [18.2, 15.7, 14.1], "spread": [4.3, 3.6, 2.9]}, "at_250_C": "By r²SCAN+rVV10, on Ru(0001) the precursor binds by 3.2 eV and stays, and is assumed to be taken up at every collision, which is an upper limit, as any barrier on its way in is left out. On Ru(0001) its bound state already has a bond far longer than in the gas, and so is partly reacted. On La₂O₃ the precursor is taken up by reacting (O–H* + Ru(EtCp)₂ → O–Ru(EtCp)* + EtCpH), at under 10^-10 s⁻¹. Its calculated uptake is at least tenfold faster on Ru(0001) by all 3 methods."}}